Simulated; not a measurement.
{"material": "amorphous Ta₅₀Y₅₀ oxide", "nominal_atomic_percent": {"O": 66.67, "Ta": 16.67, "Y": 16.67}, "how_its_cells_were_made": "The learned potential PET-MAD-S 1.6 cooled 6 melts of about 102 atoms (starting temperature 4100 to 4400 K) at 89 to 98 K/ps, with its pressure corrected to DFT's, to 45% of their starting temperature, and then to 300 K in a few ps. VASP, in r²SCAN+rVV10 without spin, then relaxed each glass's atoms and volume at 0 K. Springs kept the hot anions from pairing. So fast a quench leaves more disorder than a real glass has, and the composition may really crystallise or unmix.", "cell": "Number 6 of 6. One cell's values scatter about the glass's.", "atoms_in_the_cell": {"O": 68, "Ta": 17, "Y": 17}, "structure": {"method": "A learned potential's quench, last relaxed in r²SCAN+rVV10 by our DFT code.", "cubic_cell_side_angstrom": 11.177, "positions_angstrom": {"O": [[3.7, 7.53, 1.09], [4.53, 2.95, 6.21], [6.69, 6.49, 8.02], [5.99, 5.4, 4.9], [10.82, 5.93, 5.02], [1.58, 6.54, 10.54], [5.81, 9.08, 8.76], [10.6, 8.2, 9.99], [5.34, 9.36, 3.26], [9.14, 5.61, 7.13], [4.2, 5.3, 2.59], [9.18, 3.34, 8.5], [6.49, 9.98, 6.12], [7.85, 1.1, 4.2], [8.2, 9.13, 7.91], [10.06, 2.97, 5.87], [2.01, 8.99, 0.06], [7.77, 0.87, 1.58], [10.19, 1.6, 3.12], [0.31, 4.17, 10.39], [6.88, 3.98, 7.13], [10.48, 5.88, 0.7], [0.35, 1.85, 7.8], [1.3, 3.03, 4.63], [4.89, 7.94, 6.23], [4.65, 4.04, 8.74], [5.89, 7.27, 10.83], [0.56, 10.62, 9.14], [4.18, 1.99, 0.58], [2.53, 2.59, 9.47], [1.38, 4.96, 1.99], [2.88, 1.0, 6.92], [10.22, 0.36, 6.06], [7.59, 3.62, 4.18], [2.84, 9.31, 8.29], [6.93, 3.45, 1.81], [0.5, 5.66, 8.3], [8.26, 9.7, 3.14], [2.6, 4.1, 7.28], [7.69, 10.29, 10.67], [10.94, 8.61, 1.53], [7.17, 4.55, 10.24], [7.85, 1.05, 7.02], [4.71, 10.27, 0.42], [9.53, 3.93, 2.27], [1.21, 2.57, 1.11], [10.32, 10.97, 0.33], [5.04, 0.49, 4.95], [0.96, 8.62, 6.6], [1.63, 7.77, 3.58], [3.07, 0.74, 2.7], [4.05, 4.73, 0.07], [2.13, 6.52, 5.97], [3.61, 6.76, 8.3], [7.78, 7.73, 5.59], [3.14, 9.57, 5.56], [5.08, 1.38, 8.66], [9.76, 2.44, 0.24], [6.49, 5.98, 2.06], [1.26, 0.42, 4.86], [10.25, 8.68, 4.42], [1.82, 0.27, 11.17], [7.25, 1.61, 10.12], [8.16, 8.1, 1.04], [4.67, 3.01, 3.54], [8.96, 6.18, 9.78], [9.5, 0.76, 9.16], [9.0, 6.54, 3.04]], "Ta": [[8.76, 0.88, 11.01], [11.15, 3.98, 1.15], [5.86, 4.47, 3.29], [8.33, 2.3, 2.81], [9.39, 8.28, 2.54], [9.63, 1.78, 7.54], [0.37, 9.72, 10.73], [10.96, 6.25, 9.92], [0.57, 7.57, 5.02], [2.97, 8.02, 6.93], [3.39, 0.36, 0.95], [11.1, 1.7, 4.73], [4.92, 9.81, 4.98], [7.99, 4.85, 8.4], [4.92, 6.21, 0.91], [6.75, 8.17, 7.09], [3.64, 2.38, 7.93]], "Y": [[6.72, 9.91, 1.56], [0.58, 1.76, 10.09], [5.65, 3.01, 10.39], [8.6, 10.18, 5.27], [2.55, 4.91, 9.37], [1.24, 10.78, 7.05], [8.51, 5.67, 5.07], [4.84, 5.16, 6.88], [0.65, 4.52, 6.41], [3.18, 1.63, 4.78], [6.8, 11.1, 8.67], [1.53, 7.2, 1.5], [7.87, 8.17, 9.97], [8.27, 5.37, 0.9], [4.0, 8.57, 10.06], [6.54, 2.19, 5.69], [3.06, 3.5, 1.91]]}}, "density": {"method": "The volume that VASP's r²SCAN+rVV10 gave after the learned potential's quench.", "known_error": "It was 4% from the measured density (root mean square) in 45 oxide glasses and dense films.", "g_per_cm3": 6.75}, "thermal_conductivity": {"method": "Calculated by the harmonic theory of Allen and Feldman, in r²SCAN+rVV10 without spin, by our plane-wave PAW DFT code. That relaxed the cell's atoms again at its volume, to 0.003 eV/Å, and found its force constants by perturbation theory, at 500 eV and Γ. They were interpolated to 4×4×4 wavevectors, with the long-ranged forces of the Born charges. A mode's diffusivity sums its couplings to the others by the heat flux, and we gave that sum's delta function a Gaussian's standard deviation of 1 meV, which is four spacings of the lower half of the modes. The modes have Bose–Einstein statistics, and the structure is frozen at every temperature. Anharmonicity, the long free paths of sound waves, any electrons' heat and a film's interfaces are left out.", "known_error": "It usually reads low, and it failed its check on films. For about 55 bulk oxide glasses at room temperature, it gave a median 0.8 of the measured value, and 0.65 to 1.1 for eight in ten. About a quarter of those were measured as diffusivities, which we multiplied by our own heat capacities. For 19 oxide and nitride films the median was 0.8 too, but that range was 0.5 to 1.6, and it predicted the changes between one laboratory's films no better than assuming none. In–Zn and In–Ga–Zn oxides read 0.45 to 0.75, and no oxide of Hf or Zr could be checked. Other temperatures are nearly unchecked, and the cold values can be much lower still, as Si₃N₄'s was at 100 K.", "cautions": ["Some of these results are doubtful; see the notes after them."], "at_300_k_w_per_m_k": 0.737, "along_x_y_and_z_at_300_k_w_per_m_k": [0.769, 0.719, 0.723], "by_temperature_w_per_m_k": {"100 K": 0.404, "150 K": 0.535, "200 K": 0.627, "250 K": 0.691, "300 K": 0.737, "400 K": 0.794, "500 K": 0.826, "600 K": 0.845}, "notes_on_the_results": {"cautions": ["In this cell, some interpolated modes away from Γ are imaginary, and are left out."]}}, "dielectric_response": {"method": "Perturbation theory in r²SCAN+rVV10 by our DFT code, on a shifted 2×2×2 mesh, with the ions' part from the harmonic modes at Γ. One soft mode can dominate that part in a cell.", "known_error": "These weren't themselves checked against measurements. In 356 oxide cells both constants were a median 2% above those of a method in VASP, whose static constant erred by about 25% against measured oxides. That one was 1.6 to 1.8 times too high for five of nine films with much La or Zr, and only 0.4 to 0.6 of the four highest measured constants, those of Nb₂O₅, SrTa₂O₆, LaLuO₃ and a bismuth borate.", "electronic_dielectric_constant": 4.03, "static_dielectric_constant": 19.2, "mean_born_charges_e": {"O": -2.35, "Ta": 5.41, "Y": 4.0}}, "run_times": ["r²SCAN+rVV10 relaxation, perturbation theory with a field and Allen–Feldman sums in our DFT code (102 atoms): 632 s on 16 vCPUs (AMD EPYC)."]}